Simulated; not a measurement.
{"formula": "Y3Ag4", "space_group": "I4/mmm", "property": "electric field gradients and quadrupole couplings", "method": {"name": "r²SCAN", "program": "dft", "known_error": "In our tests on 74 crystals, none a known magnet or with a U, 83 quadrupole couplings lay typically 10% from the measured ones, but small ones can be far off, and in four salts with nearly degenerate d orbitals Fe's Mössbauer splittings were mostly 1.6 to 3 times too large."}, "notes": ["The gradients are for atoms at rest. Vzz is the tensor's principal value of largest size. A site's number counts its element's sites in the structure's order.", "The gradients are those of the magnetic state, whose order, uneven filling of the orbitals or slight distortion can give a site a gradient or an asymmetry that the structure's symmetry forbids. Where it makes a site's atoms differ, the largest is given.", "The remaining notes are on the crystal's structure and ground state.", "r²SCAN can give a metal moments that are too large, or that the real one lacks, and can choose the wrong order."], "caution": "Some of these results are doubtful; see the notes after them.", "structure": {"cell": {"a": 3.733, "c": 23.147}, "sites": [["Y", "2a", 0, 0, 0], ["Y", "4e", 0, 0, 0.301], ["Ag", "4e", 0, 0, 0.1317], ["Ag", "4e", 0, 0, 0.4326]], "relaxed_in": "r²SCAN", "starting_structure": "a calculated one from the Alexandria database"}, "values": {"sites": {"Y1": {"Vzz_1e21_V_per_m2": 1.18, "asymmetry": 0.0}, "Y2": {"Vzz_1e21_V_per_m2": 2.5, "asymmetry": 0.0}, "Ag1": {"Vzz_1e21_V_per_m2": -3.06, "asymmetry": 0.0, "Vzz_axis": "along c (towards a neighbouring Y)"}, "Ag2": {"Vzz_1e21_V_per_m2": -2.53, "asymmetry": 0.0, "Vzz_axis": "along c (along its bonds to Ag and Y)"}}}, "ground_state": {"method": "r²SCAN", "program": "dft", "energy_above_hull_meV_per_atom": 56, "magnetic_order": "antiferromagnetic", "kind_of_order_is_decided_in_this_method": false}, "notes_on_the_results": {"notes": ["By Löwdin's projections, Ag1's d orbitals hold 9.77 electrons, and dxy + dx²−y² − (dxz + dyz)/2 − dz² is +0.02, with z along the axis of Vzz; Ag2's d orbitals hold 9.77 electrons, and dxy + dx²−y² − (dxz + dyz)/2 − dz² is +0.01, with z along the axis of Vzz. These counts move charge from anions to cations, so they compare only between sites with like neighbours, and to about 0.03 electron. A positive imbalance makes Vzz more positive, but uneven p orbitals, which aren't counted, often outweigh it.", "At Y1 and Y2, a coarser mesh of k-points may change the gradient by up to a quarter, or by 0.04 × 10²¹ V/m² where it is small.", "The remaining notes are on the crystal's structure and ground state.", "The magnetic order is undecided, since the lowest states are too close to rank with confidence."]}, "run_times": {"this_property": ["r²SCAN single point with electric field gradients, 2 runs (14 atoms, spin-polarised): 28 s (507 k-points) and 39 s (576 k-points) on 16 vCPUs (AMD EPYC).", "r²SCAN single point (14 atoms, 392 k-points, spin-polarised): 43 s on 16 vCPUs (AMD EPYC).", "Together these used 29 vCPU-minutes."]}}